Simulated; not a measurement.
{"formula": "Pb2Cu(OH)4Cl2", "space_group": "P4mm", "property": "orbital make-up of the electronic states", "method": {"name": "r²SCAN+U+rVV10 (U = 3 eV on Cu), with Löwdin's projections of the states", "program": "our DFT code", "known_error": "In our tests on eleven compounds of Cr to Ni, VASP's U, which acts on other orbitals than our DFT code's, gave the d states 1 to 9 points more of the valence edge, in one made the lowest empty state another band's, and moved the d states' centre up by up to 0.4 eV and the anion's p down by up to 0.6 in the five where those were compared, while another choice of orbitals often changes a share by 10 to 60% of itself."}, "notes": ["Our DFT code projects the states on free atoms' orbitals, made orthogonal by Löwdin's method, and our own script averages over energy, so counts and shares are approximate.", "A shell's centre is the mean energy of the middle 80% of its filled states, over all its element's atoms, and its marks are the means around their 10% and 90% points. Its count includes its share of the bonds, so a formally empty shell has one too.", "What a shell has below the lowest energy that is counted, as in the 2s bands of N, O and F, is left out, so its count can be short.", "Energies are from the valence-band top, and states are counted down to −12 eV, or −17 for Pb 6s. A shell may have gaps between its marks, so its centre is a mean and needn't be a level. Weight in a distant band can pull a mark far out, and the centre too.", "The U lowers the filled states of the shell that it acts on and raises the empty ones, so these figures depend on its size.", "The shares of the highest filled and the lowest empty state are means over any states that are degenerate with them. Those within 0.3 eV can differ, since a flatter band nearby can outweigh that state.", "The rest of the states lies in shells that aren't named, such as most elements' outer s, or in no orbital, as between the atoms. Most metals' empty p shells aren't projected on, so their neighbours' counts and shares take in part of that weight.", "These states are calculated without spin–orbit coupling, which would split Pb 6p.", "The remaining notes are on the crystal's structure and ground state.", "In our tests on ten oxides and oxychlorides of divalent Cu, the gap in r²SCAN with a U missed measured ones by 0.4 eV on average, and was from 1.0 too narrow to 0.4 too wide.", "r²SCAN+U+rVV10 can choose the wrong magnetic order, or give one to a crystal that really has none.", "Where Cu is beyond divalent, the gap and the moments can be false: r²SCAN with a U gave both to LaCuO₃, whose films are paramagnetic metals (Wang et al., arXiv:2504.07369, 2025)."], "caution": "The crystal's structure or ground state is in some doubt; see the notes after the results.", "values": {"filled_shells": {"Pb 6s": {"electrons_per_atom": 1.9, "centre_eV": -5.32, "lower_mark_eV": -7.6, "upper_mark_eV": -0.4}, "Pb 6p": {"electrons_per_atom": 1.0, "centre_eV": -2.8, "lower_mark_eV": -5.9, "upper_mark_eV": -0.9}, "Cu 3d": {"electrons_per_atom": 9.2, "centre_eV": -3.19, "lower_mark_eV": -5.5, "upper_mark_eV": -1.3}, "O 2p": {"electrons_per_atom": 5.0, "centre_eV": -3.38, "lower_mark_eV": -6.9, "upper_mark_eV": -0.8}, "H 1s": {"electrons_per_atom": 0.3, "centre_eV": -5.88, "lower_mark_eV": -7.5, "upper_mark_eV": -3.0}, "Cl 3p": {"electrons_per_atom": 5.6, "centre_eV": -1.8, "lower_mark_eV": -3.4, "upper_mark_eV": -0.6}}, "shares_within_0.3_eV_of_the_valence_band_top_percent": {"O 2p": 38, "Cl 3p": 30, "Cu 3d": 14, "Pb 6s": 13, "Pb 6p": 2, "the rest": 2}, "shares_within_0.3_eV_of_the_conduction_band_bottom_percent": {"Cu 3d": 66, "O 2p": 25, "Pb 6p": 3, "Cl 3p": 1, "the rest": 5}, "shares_of_the_highest_filled_state_percent": {"Cl 3p": 42, "Cu 3d": 25, "O 2p": 22, "Pb 6s": 7, "Pb 6p": 1, "the rest": 1}, "shares_of_the_lowest_empty_state_percent": {"Cu 3d": 64, "O 2p": 25, "Pb 6p": 5, "H 1s": 1, "the rest": 6}}, "structure": {"cell": {"a": 5.846, "c": 5.44}, "sites": [["Pb", "2c", 0.5, 0, 0], ["Cu", "1a", 0, 0, 0.3027], ["O", "4d", 0.2352, 0.2352, 0.241], ["H", "4d", 0.3007, 0.3007, 0.3893], ["Cl", "1a", 0, 0, 0.7629], ["Cl", "1b", 0.5, 0.5, 0.6934]], "relaxed_in": "r²SCAN+U+rVV10 (U = 3 eV on Cu)", "starting_structure": "a measured one from the Crystallography Open Database"}, "ground_state": {"method": "r²SCAN+U+rVV10", "program": "our DFT code", "energy_above_hull_meV_per_atom": 0, "magnetic_order": "antiferromagnetic"}, "notes_on_the_results": {"notes": ["The remaining notes are on the crystal's structure and ground state.", "The electrons with a U may settle in several states, and this is the lowest that a search found in this cell."]}, "run_times": {"this_property": ["Our DFT code, r²SCAN+U+rVV10 single point with density of states (26 atoms, 5×5×5 k-mesh, 10×10×10 k-mesh for the density of states, spin-polarised): 76 s on 16 vCPUs (AMD EPYC)."]}}